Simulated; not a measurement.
{"formula": "Ag4ZrS4", "space_group": "I-42m", "property": "lattice thermal conductivity", "of": {"temperature_K": 300}, "method": {"name": "harmonic phonons by finite displacements in r²SCAN", "program": "Our DFT code for the forces and phonopy 4.13 for the interpolation, with our own scripts for the force constants and sums", "known_error": "In our tests of r²SCAN, 11 of 136 crystals with a measured structure had an imaginary mode, and in 7 crystals whose lowest mode was at 20i to 73i cm⁻¹, VASP's lay within 9 cm⁻¹ of it."}, "notes": ["Wavevectors q are in the reciprocal axes of the conventional cell.", "The remaining notes are on the crystal's structure and ground state.", "r²SCAN puts Cu's and Ag's filled d levels too high, so such a compound's gap is typically 0.6 to 1.1 eV too narrow, and can close."], "structure": {"cell": {"a": 6.127, "c": 11.105}, "sites": [["Ag", "4c", 0, 0.5, 0], ["Ag", "4e", 0, 0, 0.2829], ["Zr", "2a", 0, 0, 0], ["S", "8i", 0.2294, 0.2294, 0.1262]], "relaxed_in": "r²SCAN", "starting_structure": "a calculated one from the Alexandria database"}, "values": {"conductivity_W_per_m_K": null}, "ground_state": {"method": "r²SCAN", "program": "our DFT code", "energy_above_hull_meV_per_atom": 51, "magnetic_order": "none"}, "notes_on_the_results": {"notes": ["No conductivity was calculated, since the Boltzmann equation needs every phonon to be real.", "There are imaginary modes at 1 of the 4 wavevectors that were calculated. The lowest calculated mode is 17i cm⁻¹ at q = (1/2, 1/2, 0). It has 85% of its kinetic energy on Ag and 15% on S, and moves the atoms mostly perpendicular to c. Ag moves furthest. So the crystal would probably distort at 0 K, unless zero-point motion prevents it. Heat can make such a structure stable, which harmonic phonons can't show."]}, "run_times": {"this_property": ["Our DFT code, r²SCAN single point, 11 runs (9 atoms, 128 k-points): 15 to 26 s each on 4 vCPUs (AMD EPYC), summing to 4.0 min.", "Our DFT code, r²SCAN single point, 29 runs (18 atoms, 64 k-points): 9 to 25 s each on 16 vCPUs (AMD EPYC), summing to 7.6 min.", "Our DFT code, r²SCAN DFPT permittivity and Born charges with their ground state (9 atoms, 75 k-points, further k-points of its own for the field's response): 16 s on 16 vCPUs (AMD EPYC).", "phonopy, phonon spectrum and thermal properties from given force constants (9 atoms): 2 s on 4 vCPUs (AMD EPYC).", "phonopy, phonon density of states from given force constants (9 atoms): 2 s on 4 vCPUs (AMD EPYC).", "Together these used 2.4 vCPU-hours."]}}